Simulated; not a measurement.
{"formula": "SrHfZrIr2", "space_group": "I-4m2", "property": "Mössbauer parameters", "of": {"nucleus": "193Ir"}, "method": {"name": "r²SCAN", "program": "dft", "known_error": "These runs use's own PAW data, which differ from the ground state's."}, "notes": ["Spin–orbit coupling is left out, which can move the gradients at and beside Hf and Ir. In our tests it moved some heavy elements' by next to nothing, and Bi's in Bi₂Se₃ by over half."], "structure": {"cell": {"a": 4.52, "c": 11.202}, "sites": [["Sr", "2a", 0, 0, 0], ["Hf", "2c", 0, 0.5, 0.25], ["Zr", "2d", 0, 0.5, 0.75], ["Ir", "4e", 0, 0, 0.3815]], "relaxed_in": "r²SCAN", "starting_structure": "a calculated one from the Alexandria database"}, "values": {"sites": {"Ir": {"isomer_shift_mm_per_s": 2.67, "quadrupole_splitting_mm_per_s": -4.49, "Vzz_1e21_V_per_m2": -29.1, "asymmetry": 0.09, "Vzz_axis": "along c (towards a neighbouring Ir)"}}}, "ground_state": {"method": "r²SCAN", "program": "dft", "energy_above_hull_meV_per_atom": null, "magnetic_order": "none"}, "notes_on_the_results": {"notes": ["The parameters are for atoms at rest. Velocities are for the γ ray of 73 keV. The splitting has the sign of eQVzz, for the ground level's tabulated quadrupole moment Q of +751 mb (Stone, IAEA, INDC(NDS)-0833, 2021).", "By Löwdin's projections in the DFT code, Ir's d orbitals hold 8.03 electrons, and dxy + dx²−y² − (dxz + dyz)/2 − dz² is +0.05, with z along the axis of Vzz. These counts move charge from anions to cations, so they compare only between sites with like neighbours, and to about 0.03 electron. A positive imbalance makes Vzz more positive, but uneven p orbitals, which aren't counted, often outweigh it.", "The isomer shift is against Ir metal, from the density at the nucleus by a straight line that is fitted to the measured shifts of 7 sites. So few sites make the known error itself unsure, and five of them are complex ions, which we calculated in salts of our own choice.", "The remaining notes are on the crystal's structure and ground state.", "We don't give the energy above the hull, which is in doubt."]}, "run_times": {"this_property": ["r²SCAN single point with electric field gradients (5 atoms, 3,888 k-points): 67 s on 4 vCPUs (Intel Xeon).", "r²SCAN single point with electric field gradients on a coarser k-mesh as a check (5 atoms, 1,600 k-points): 39 s on 4 vCPUs (Intel Xeon).", "r²SCAN single point (5 atoms, 864 k-points): 21 s on 4 vCPUs (AMD EPYC).", "Together these used 8.5 vCPU-minutes."]}}